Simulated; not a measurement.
{"formula": "CaLa2FeO6", "space_group": "P-1", "property": "lattice thermal conductivity", "of": {"temperature_K": 300}, "method": {"name": "the phonons' Boltzmann equation with three-phonon, four-phonon and isotope scattering but none by spins, and wave-like tunnelling between branches, on forces from r²SCAN+U", "program": "The DFT code, phono3py 4.13 and FourPhonon 1.3, with our own scripts for the force constants", "known_error": "Our test against measurement left out runs that failed such a check."}, "notes": ["The crystal is taken as perfectly ordered, and any mixing of its elements on one kind of site, as in a solid solution, would usually lower the conductivity, and greatly if their masses differ widely.", "The forces are those of the antiferromagnetic state that was calculated, at 0 K. Heat that the spins carry is left out, and so is their scattering of phonons. That scattering would lower the lattice's part, above all where the spins are disordered. In our test at 300 K, MnF₂, MnO and MnTe, and NiO and Fe₂O₃ with a U, came out at 0.7 to 1.4 times their measured conductivities, but Cr₂O₃ at 3.4 times.", "An element's sites are numbered in the order in which the structure lists them.", "Wavevectors q are in the reciprocal axes of the conventional cell.", "The remaining notes are on the crystal's structure and ground state.", "The crystal's structure is within 0.1 Å of space group R-3.", "In our tests on oxides, the gap in r²SCAN with a U missed measured ones by 0.5 eV on average, and was about as often too wide as too narrow.", "r²SCAN+U can choose the wrong magnetic order, or give one to a crystal that really has none.", "With a U, an order of the d orbitals can distort a crystal far more than it really does."], "caution": "Some of these results are doubtful; see the notes after them.", "structure": {"cell": {"a": 5.545, "b": 5.576, "c": 5.586, "alpha": 62.3, "beta": 62.54, "gamma": 62.58}, "sites": [["Ca", "1a", 0, 0, 0], ["La", "2i", 0.2572, 0.2595, 0.2567], ["Fe", "1h", 0.5, 0.5, 0.5], ["O", "2i", 0.1862, 0.7135, 0.3575], ["O", "2i", 0.2831, 0.6428, 0.8155], ["O", "2i", 0.3598, 0.186, 0.7147]], "relaxed_in": "r²SCAN+U (U = 2.5 eV on Fe)", "starting_structure": "a calculated one from the Materials Project"}, "values": {"conductivity_W_per_m_K": null}, "ground_state": {"method": "r²SCAN+U", "program": "dft", "energy_above_hull_meV_per_atom": 93, "magnetic_order": "antiferromagnetic"}, "notes_on_the_results": {"notes": ["Those differ slightly, which adds to the error of any difference between the runs, and can by itself fail a check.", "The conductivity isn't settled, since the fitted force constants miss the cubic forces by 31.6%, where the limit is 25%. That is a failure of the fit, which in a magnet or a metal can come of the electrons changing their state as the atoms move.", "The solution itself came to 2.31 W/(m K), as a mean over directions. That and the figures below may be far off, and count as no values. The force constants were fitted to the forces in 70 randomly displaced supercells, with Born charges found by perturbation theory with PBEsol+U, on the crystal as relaxed in that, with a U of 3.5 eV on Fe.", "By direction, the solution came to 2.26 W/(m K) along a, 2.35 along b and 2.20 along c, and its principal values are 2.18, 2.27 and 2.49. The lowest lies 17° from c.", "The heat capacity is 2.59 MJ/(m³ K). In displacements as large as classical thermal motion's, the cubic forces are 13% of the harmonic ones. The strongest bonds set that figure, which says little of a loosely held atom. Over all the modes, most of which carry little heat, the phonons' widths are on average 4.2% of their frequencies. Four-phonon collisions make 12% of the scattering of those that carry the heat.", "Half of the heat is carried by phonons below 66 cm⁻¹, and nine tenths below 403, in a spectrum that reaches 675. Half is carried by free paths of over 4.4 nm, in modes that hold 1.7% of the heat capacity. Half is carried by phonons that are faster than 2.6 km/s, and half by those that live longer than 2.0 ps. These medians follow whichever modes still carry the heat, so more scattering can raise them.", "By frequency, in steps of 50 cm⁻¹ from zero, the shares of the heat are 35, 28, 7, 5, 4, 3, 3, 4, 3 and 3%, with 4% above 500. By branch, counted from the lowest at each wavevector, the first 6 carry 18, 24, 19, 2, 2 and 4%, and the other 24 together 30%.", "These are the 8 modes with the largest shares of the heat on this mesh of 729 wavevectors, each with its number of equivalent wavevectors, its frequency, speed and lifetime, and their joint share: branch 3 at q = (1/9, 1/9, 1/9), ×2, 49 cm⁻¹, 5.7 km/s, 11 ps, 3.1%; branch 3 at q = (1/9, 1/9, 0), ×2, 56 cm⁻¹, 5.3 km/s, 13 ps, 2.9%; branch 2 at q = (0, 1/9, 0), ×2, 29 cm⁻¹, 3.5 km/s, 28 ps, 2.9%; branch 1 at q = (0, 1/9, 0), ×2, 25 cm⁻¹, 4.0 km/s, 20 ps, 2.7%; branch 2 at q = (0, 0, 1/9), ×2, 30 cm⁻¹, 3.6 km/s, 24 ps, 2.7%; branch 2 at q = (1/9, 0, 0), ×2, 27 cm⁻¹, 3.4 km/s, 25 ps, 2.5%; branch 3 at q = (0, 1/9, 1/9), ×2, 54 cm⁻¹, 5.2 km/s, 9.9 ps, 2.2%; branch 1 at q = (0, 0, 1/9), ×2, 25 cm⁻¹, 4.1 km/s, 13 ps, 1.8%. The modes nearest Γ also stand for the longer waves that the mesh misses, so their shares, and those of the lowest frequencies, depend on the mesh.", "It would be 12% higher without four-phonon scattering, the same with one isotope of each element, and 1% lower by relaxation times, which treat every collision as resisting the flow. Tunnelling between modes gives 18% of it, or 0.42 W/(m K), which is left out of the shares of the heat above. Our own correction for the longest sound waves, which phono3py's mesh samples poorly, gives 12% of the conductivity. In grains of 100 nm, whose walls scatter every phonon, it is 1.99 W/(m K), or 86% as much. That includes 0.42 W/(m K) of tunnelling, which was calculated again with the walls' scattering added to the modes' widths. Of the heat in those grains, tunnelling aside, half is carried below 80 cm⁻¹ and nine tenths below 425, and the lowest three branches carry 54%. With tunnelling, the conductivity within such a grain is 1.95 W/(m K) along a, 1.98 along b and 1.92 along c. Tunnelling isn't calculated again for the mean values without four-phonon scattering and with one isotope of each element, but is held at 0.42 W/(m K).", "By the fitted force constants, the lowest optical mode at Γ is 90 cm⁻¹, with 57% of its kinetic energy on O (32% on O2 and 18% on O1) and 43% on La; and the lowest mode of the waves that double the cell, at q = (1/2, 0, 0), is 48 cm⁻¹, with 75% of its kinetic energy on La and 18% on O (11% on O1). A mode can be low because its atoms are heavy, so these shares needn't show which atom is held most loosely.", "At 300 K its phonons are strongly damped. Heat then also shifts their frequencies, which is left out, and can change the value by a third or more.", "A separate calculation of its harmonic spectrum, by frozen waves, found no imaginary mode at its own wavevectors.", "The remaining notes are on the crystal's structure and ground state.", "The crystal's relaxation began in space group R-3 with 10 atoms in the primitive cell, and didn't keep that symmetry.", "Another structure of this formula, one from the Materials Project in space group P-1, lies 21 meV per atom below the crystal."]}, "run_times": {"this_property": ["Drawing of randomly displaced supercells: 2 s on 4 vCPUs (Intel Xeon).", "r²SCAN+U single point, 72 runs (spin-polarised): from 48 s (60 atoms, 6 k-points) to 21 min (100 atoms, 2×2×2 k-mesh) on 16 vCPUs (Intel Xeon), summing to 4.7 h.", "r²SCAN+U single point, with its SCF unconverged, 2 runs (100 atoms, spin-polarised): 15 min (4 k-points) and 27 min (6 k-points) on 16 vCPUs (Intel Xeon).", "r²SCAN+U single point, 2 runs (100 atoms, spin-polarised): 15 min (4 k-points) and 29 min (6 k-points) on 32 vCPUs.", "PBEsol+U single point, 4 runs (20 atoms, spin-polarised): from 13 s (24 k-points, light settings) to 47 s (36 k-points) on 4 vCPUs (Intel Xeon), summing to 1.7 min.", "PBEsol+U single point (20 atoms, 160 k-points, spin-polarised): 48 s on 16 vCPUs (Intel Xeon).", "PBEsol+U search for the lowest filling of the orbitals, 2 runs (20 atoms, 12 k-points, spin-polarised, light settings): 30 s to 4.0 min each on 4 vCPUs (Intel Xeon).", "PBEsol+U relaxation (20 atoms, 36 k-points, spin-polarised, 6 steps): 18 s on 16 vCPUs (Intel Xeon).", "PBEsol+U single point with band energies, 2 runs (20 atoms, 160 k-points, spin-polarised): 43 s (bands at 144 k-points) and 48 s (bands at 45 k-points) on 16 vCPUs (Intel Xeon).", "PBEsol+U DFPT permittivity and Born charges with their ground state (20 atoms, 60 k-points, further k-points of its own for the field's response, spin-polarised): 5.4 min on 16 vCPUs (Intel Xeon).", "phono3py and FourPhonon, phonon Boltzmann transport with three-phonon scattering and randomly sampled four-phonon processes, after a fit of force constants to given forces (10 atoms, 729 three-phonon q-points): 6.7 min on 16 vCPUs (AMD EPYC).", "Together these used 114 vCPU-hours."]}}